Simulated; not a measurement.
{"formula": "TaTe4", "space_group": "P4/mcc", "property": "surface energy and work function", "of": {"face": "(1 1 0)", "termination": "Te, with Te at 1.31 Å and Ta at 2.16 Å beneath it as cut"}, "method": {"name": "r²SCAN+rVV10 on a slab", "program": "dft", "known_error": "In our r²SCAN tests, work functions were 0.2 eV too low on average and up to 0.7 (37 faces of 16 crystals), and five elements' mean surface energies within 21% of measurement; compounds' are untested."}, "notes": ["The surface stress is rough: in our test on one face of a metal, it went from 0.8 to 1.9 N/m with the mesh and the thickness.", "The cut breaks 6.3 Te–Te (2.96 Å) bonds per nm², for the two new faces together.", "The slab is bare and stoichiometric. A learned potential (PET-OMat) chose its cut and starting positions, from which r²SCAN+rVV10 relaxed it. A reconstruction may have been missed, and no other thickness was tried.", "The values leave out spin–orbit coupling.", "The remaining notes are on the crystal's structure and ground state.", "A real form can lie above another if it is made at high pressure or temperature. DFT can also misrank two forms, as r²SCAN puts rutile above anatase, and hcp Co above bcc."], "caution": "Some of these results are doubtful; see the notes after them.", "structure": {"cell": {"a": 6.551, "c": 6.859}, "sites": [["Ta", "2a", 0, 0, 0.25], ["Te", "8m", 0.1419, 0.3243, 0]], "relaxed_in": "r²SCAN+rVV10", "starting_structure": "a calculated one from the Materials Project", "slab": {"atoms": 30, "thickness_A": 13.9, "surface_cell": {"a": 6.86, "b": 9.27, "gamma": 90.0}}}, "values": {"surface_energy_J_per_m2": 0.33, "work_function_eV": 3.97, "tensile_surface_stress_averaged_over_directions_N_per_m": -0.1, "outer_atoms_move_out_from_slab_middle_A": {"Te": -0.12}}, "ground_state": {"method": "r²SCAN+rVV10", "program": "dft", "energy_above_hull_meV_per_atom": 17, "magnetic_order": "none"}, "notes_on_the_results": {"notes": ["The atoms of so soft a crystal can stay where the learned potential left them, with forces under the limit, so the outer atoms' moves are unsure.", "The remaining notes are on the crystal's structure and ground state.", "The crystal lies 17 meV per atom above another structure of this formula, one from the Materials Project in space group P4/ncc."]}, "run_times": {"this_property": ["The learned potential PET-OMat, first guess at the structure, which DFT may not use (10 atoms): 13 s on 4 vCPUs (AMD EPYC).", "The learned potential PET-OMat, screening and relaxations of candidate slabs, 3 runs (at most 112 atoms): from 47 s (1 face) to 3.2 min (13 faces) on 16 vCPUs (AMD EPYC), summing to 5.3 min.", "r²SCAN+rVV10 relaxation in a fixed cell, 3 runs (cell with vacuum): from 32 s (20 atoms, 36 k-points, 6 steps) to 2.3 min (40 atoms, 18 k-points, 10 steps) on 16 vCPUs (AMD EPYC), summing to 3.7 min.", "r²SCAN+rVV10 single point, 6 runs: from 16 s (10 atoms, 720 k-points) to 82 s (10 atoms, 736 k-points) on 16 vCPUs (AMD EPYC), summing to 4.0 min.", "Together these used 3.5 vCPU-hours.", "These runs were for 3 cuts of its faces together."]}}